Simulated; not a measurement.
{"formula": "As2TeSe2", "space_group": "R-3m", "property": "band gap", "method": {"name": "HSE06, without phonons or spin–orbit coupling, but for the values that name the coupling", "program": "dft"}, "notes": ["HSE06's band edges were sought on its k-mesh, at points where the ground state's bands lie at or near their edges, and where its own levels pointed to a narrower gap. So a place that symmetry doesn't fix is usually taken from those bands, and is only rough.", "The change that spin–orbit coupling makes to the gap is from HSE06 made self-consistent with it.", "In our tests on 16 gaps under 4 eV, HSE06 with the coupling was 0.2 eV narrower than measured on average, and it can be 1 eV narrower in an ionic crystal.", "Coordinates of k are in the reciprocal axes of the conventional cell."], "caution": "The crystal's structure or ground state is in some doubt; see the notes after the results.", "structure": {"cell": {"a": 3.872, "c": 28.462}, "sites": [["As", "6c", 0, 0, 0.4009], ["Te", "3a", 0, 0, 0], ["Se", "6c", 0, 0, 0.2161]], "relaxed_in": "r²SCAN+rVV10", "starting_structure": "a calculated one from the Alexandria database"}, "values": {"band_gap_eV": 0.59, "gap_type": "direct", "valence_top_at": "near k = (0, 0.1, 1.22)", "conduction_bottom_at": "near k = (0, 0.1, 1.22)", "least_direct_gap_eV": 0.59, "band_gap_with_spin_orbit_eV": 0.53, "least_direct_gap_with_spin_orbit_eV": 0.53}, "measured": ["Measured on As2Se2Te (amorphous): optical gap 1.0 eV (298 K, glass; edge at 15% transmission, 0.178 cm thick (absorption about 8 cm-1), optical transmission).", "Measured on As2Se2Te (amorphous): optical gap 1.01 eV (optical absorption edge)."], "ground_state": {"method": "r²SCAN+rVV10", "program": "dft", "energy_above_hull_meV_per_atom": 72, "band_gap_eV": 0.33, "band_gap_with_spin_orbit_eV": 0.3, "magnetic_order": "none"}, "notes_on_the_results": {"notes": ["The coupling changes the ground state's gap, and its direct gaps on average, by so little that the bands are taken not to be inverted by it.", "The remaining notes are on the crystal's structure and ground state.", "Another structure of this formula, one built by analogy with a form of Sb₂TeSe₂, in space group R3m, lies 51 meV per atom below the crystal."], "on_the_method": {"known_error": "In our tests on 27 semiconductors to which it gave under 1 eV, HSE06 missed the measured gap by 0.2 eV on average."}}, "run_times": {"this_property": ["HSE06 single point with band energies (5 atoms, 121 k-points, bands at 5 k-points): 23 s on 16 vCPUs (AMD EPYC).", "HSE06+SOC single point with band energies, 3 runs (5 atoms, 121 k-points): from 1.9 min (bands at 1 k-point) to 2.5 min (bands at 12 k-points) on 16 vCPUs (AMD EPYC), summing to 6.6 min.", "Together these used 1.9 vCPU-hours."]}}